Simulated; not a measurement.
{"formula": "Mg2RhGa8", "space_group": "P4/mmm", "property": "optical response and colour of a metal", "method": {"name": "r²SCAN", "program": "dft", "known_error": "In our tests on 21 metals, its reflectance near 633 nm missed the measured one by 4 percentage points in the median, but by 19 to 28 in copper, TiN and AuAl₂, and in an earlier test by 38 in VN."}, "notes": ["The spectrum is that of independent particles, without local fields or spin–orbit coupling. The free electrons' damping isn't calculated, but taken as 0.1 eV. The transitions between bands are smeared by 0.1 eV, and their lifetimes, which would smooth peaks and dips, are left out.", "A reflectance is a flat surface's at normal incidence, and the colour is that of its mirror reflection in daylight. They and ε are means over polarisations. The film is free-standing and has that mean ε, and the sunlight is AM1.5G. The sphere is far smaller than the wavelength, and a value for a range is a mean over photon energy.", "The lowest plasmon is taken as the first energy at which ε₁ rises through zero with an ε₂ under 2, or under 5 if that zero is sharp. The strongest peak of energy loss can lie far higher. Over 8 eV ε₁ often grazes zero, so the plasmon can be many eV wide, and another zero could have counted. Its energy hasn't been tested against measurement."], "structure": {"cell": {"a": 4.148, "c": 11.074}, "sites": [["Mg", "2g", 0, 0, 0.3124], ["Rh", "1a", 0, 0, 0], ["Ga", "2e", 0, 0.5, 0.5], ["Ga", "2h", 0.5, 0.5, 0.305], ["Ga", "4i", 0, 0.5, 0.1292]], "relaxed_in": "r²SCAN", "starting_structure": "a calculated one from the Alexandria database"}, "values": {"unscreened_plasma_energy_of_free_electrons_eV": 6.8, "least_unscreened_plasma_energy_over_polarisations_eV": 5.84, "polarisation_of_plasmon_and_onset": "across c", "lowest_plasmon_eV": 14.16, "interband_onset_eV": null, "reflectance_percent": {"450 nm": 77, "550 nm": 79, "633 nm": 77, "650 nm": 77}, "permittivity_at_633_nm": {"ε1": -26, "ε2": 34}, "interband_ε2": {"0.5 eV": 149, "0.75 eV": 97, "1 eV": 61, "1.25 eV": 46, "1.5 eV": 49, "2 eV": 32, "3 eV": 13, "5 eV": 4.0}, "plasmonic_quality_−ε1/ε2_at_633_nm": 0.78, "colour_CIELAB": {"L*": 91, "a*": -1, "b*": 1, "C*": 1}, "sunlight_absorbed_by_an_opaque_piece_percent": 21, "daylight_through_a_10_nm_film_percent": 11, "width_of_hyperbolic_range_eV": 0.0, "absorption_of_a_small_sphere_in_water_um2_per_um3": {"400 to 700 nm": 7.4, "700 to 1350 nm": 2.2}, "mean_interband_ε2_from_800_to_2500_nm": 74}, "ground_state": {"method": "r²SCAN", "program": "dft", "energy_above_hull_meV_per_atom": 83, "magnetic_order": "none"}, "notes_on_the_results": {"notes": ["The free electrons' plasma energy is 6.80 eV (7.2 across c and 5.8 along c). The plasmon is given for light polarised across c, where the crystal conducts best. With the transitions between bands, the lowest plasmon lies at 14.16 eV, where that polarisation's ε₁ rises through zero and ε₂, with the free electrons' part, is 0.25.", "For light polarised across c, the ε₂ of the transitions between bands is already over 1 at 0.3 eV, the lowest energy that is looked at, so no onset is given. A clear window, in which it stays under 1 just above the plasmon, is looked for only where the plasmon lies under 5 eV.", "At 633 nm, depending on the polarisation, it reflects 79% across c and 74% along c, a contrast of 4 points by the unrounded values.", "The absorption of a small sphere of it in water has no strong, clear peak between 0.5 and 5 eV, but rises to 80 μm² per μm³ by 5 eV. The sphere's plasmon needs ε₁ near −3.5 and a small ε₂."]}, "run_times": {"this_property": ["r²SCAN single point with independent-particle optics (11 atoms, 324 k-points, 162-point k-mesh for the optics, 136 bands, k·p interpolation between the k-points): 1.8 min on 4 vCPUs (AMD EPYC)."]}}